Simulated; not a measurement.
{"formula": "LaVN3", "space_group": "P1", "property": "Bader charges", "method": {"name": "r²SCAN, with Bader's analysis of the density", "program": "our DFT code", "known_error": "In our tests on over 100 crystals, our DFT code's and VASP's mean charges of an element differed by 0.01 e in the median, and by about 0.3 e at most, in perchlorates, where our DFT code's match a calculation with all the electrons."}, "notes": ["Sites are numbered by element in the order of the structure's list, and are given only where an element's atoms differ by 0.05 e or more.", "A Bader charge is not an oxidation state: in a salt it's usually smaller, and in an alloy it also counts how the atoms share the space.", "Our own script averages the atoms' charges, and gives any maximum of the density on a bond between two like atoms of a non-metal or metalloid to those atoms.", "The remaining notes are on the crystal's structure and ground state.", "The gap in r²SCAN is typically 20 to 30% too narrow, by our tests."], "caution": "The crystal's structure or ground state is in some doubt; see the notes after the results.", "values": {"mean_charges_e": {"La": 1.99, "V": 1.85, "N": -1.28}, "charges_of_unlike_sites_e": {"La1": 2.02, "La2": 1.96, "N1": -0.84, "N2": -0.96, "N3": -1.4, "N4": -1.37, "N5": -1.57, "N6": -1.54}, "mean_basin_volumes_Å3": {"La": 19.9, "V": 8.4, "N": 14.6}}, "structure": {"cell": {"a": 3.886, "b": 5.56, "c": 7.179, "alpha": 69.41, "beta": 84.16, "gamma": 89.3}, "sites": [["La", "1a", 0, 0, 0], ["La", "1a", 0.3984, 0.6735, 0.5982], ["V", "1a", 0.5015, 0.4671, 0.0692], ["V", "1a", 0.8787, 0.1902, 0.4084], ["N", "1a", 0.1456, 0.2172, 0.6044], ["N", "1a", 0.4471, 0.2218, 0.495], ["N", "1a", 0.5132, 0.7759, 0.9066], ["N", "1a", 0.5174, 0.3007, 0.9111], ["N", "1a", 0.9206, 0.8749, 0.3935], ["N", "1a", 0.9738, 0.4281, 0.1539]], "relaxed_in": "r²SCAN", "starting_structure": "a calculated one from the Alexandria database"}, "ground_state": {"method": "r²SCAN", "program": "our DFT code", "energy_above_hull_meV_per_atom": 80, "magnetic_order": "none"}, "notes_on_the_results": {"notes": ["The remaining notes are on the crystal's structure and ground state.", "Another structure of this formula, one from the Materials Project in space group P1 too but with its atoms arranged differently, lies 28 meV per atom below the crystal."]}, "run_times": {"this_property": ["Our DFT code, r²SCAN single point with Bader charges (10 atoms, 300 k-points): 15 s on 16 vCPUs (AMD EPYC)."]}}